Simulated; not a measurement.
{"formula": "RbOs2O6", "space_group": "Fd-3m", "property": "surface energy and work function", "of": {"face": "(1 1 1)", "terminations": ["3 O, with Rb at 0.34 Å beneath it as cut", "3 O, with 3 Os at 0.39 Å beneath it as cut"]}, "method": {"name": "r²SCAN on a slab", "program": "dft", "known_error": "In our r²SCAN tests on four faces of Fe and Ni, work functions were 0.25 to 1.0 eV too low, and Fe's mean surface energy matched measurement; other magnets' are untested."}, "notes": ["The slab was started in the crystal's magnetic order, and no other was tried at the face.", "The surface stress is rough: in our test on one face of a metal, it went from 0.8 to 1.9 N/m with the mesh and the thickness.", "The moments are sizes, for each element's outermost atoms, however deep those lie. Each is within a sphere whose radius is about 0.4 of its atom's shortest bond, so a change in that bond at the face changes the value by that alone.", "The cut breaks 20.3 Rb–O (3.04 to 3.64 Å) and 6.8 Os–O (1.90 to 1.92 Å) bonds per nm², for the two new faces together.", "The slab's two sides differ, so its energy and stress are their means, and any pair of numbers is in the order of the terminations.", "The slab is bare and stoichiometric. A learned potential (PET-OMat) chose its cut and starting positions, from which r²SCAN relaxed it, with its middle held. A reconstruction may have been missed, and no other thickness was tried.", "The values leave out spin–orbit coupling.", "The remaining notes are on the crystal's structure and ground state.", "Without a U, r²SCAN can turn an insulating oxide or halide with moments into a metal.", "The magnetic orders were compared without spin–orbit coupling, which is strong on Os, and can change which is lowest.", "r²SCAN can give a metal moments that are too large, or that the real one lacks, and can choose the wrong order."], "caution": "Some of these results are doubtful; see the notes after them.", "structure": {"origin_choice": 2, "cell": {"a": 10.113}, "sites": [["Rb", "8a", 0.125, 0.125, 0.125], ["Os", "16d", 0.5, 0.5, 0.5], ["O", "48f", 0.434, 0.125, 0.125]], "relaxed_in": "r²SCAN", "starting_structure": "a measured one from the Crystallography Open Database", "slab": {"atoms": 72, "thickness_A": 11.7, "surface_cell": {"a": 7.15, "b": 12.38, "gamma": 90.0}}}, "values": {"mean_surface_energy_J_per_m2": 0.9, "work_function_eV": [4.9, 4.45], "mean_tensile_surface_stress_averaged_over_directions_N_per_m": -0.4, "outer_atoms_move_out_from_slab_middle_A": [{"O": {"least": -0.15, "greatest": -0.01}}, {"O": {"least": -0.14, "greatest": 0.07}}], "moment_within_spheres_of_topmost_atoms_μB": [{"Os": 0.06}, {"Os": 0.67}], "their_moment_within_spheres_in_the_crystal_μB": [{"Os": 0.66}, {"Os": 0.66}]}, "ground_state": {"method": "r²SCAN", "program": "dft", "energy_above_hull_meV_per_atom": 0, "magnetic_order": "antiferromagnetic"}, "notes_on_the_results": {"notes": ["Another cut of this face gives 0.83 J/m².", "Another cut of this face, which the learned potential puts about as low or lower, wasn't calculated to the end or failed a check.", "The remaining notes are on the crystal's structure and ground state.", "In its magnetic order, a distortion shifts atoms by up to 0.08 Å, which is averaged out in the structure that is given.", "Spin–orbit coupling takes the ground state's density of states at the Fermi level from 0.25 to 0.33 per eV per atom."]}, "run_times": {"this_property": ["The learned potential PET-OMat, first guess at the structure, which DFT may not use (36 atoms): 10 s on 4 vCPUs (AMD EPYC).", "The learned potential PET-OMat, screening and relaxations of candidate slabs, 4 runs: from 2.4 min (at most 96 atoms, 1 face) to 6.3 min (at most 163 atoms, 3 faces) on 16 vCPUs, summing to 15 min.", "r²SCAN relaxation in a fixed cell, 6 runs (spin-polarised, cell with vacuum): from 14 min (72 atoms, 18 k-points, 15 steps) to 63 min (108 atoms, 12 k-points, 20 steps) on 16 vCPUs, summing to 2.7 h.", "r²SCAN single point, 9 runs (spin-polarised): from 1.7 min (36 atoms, 448 k-points) to 19 min (108 atoms, 30 k-points, cell with vacuum) on 16 vCPUs (Intel Xeon), summing to 90 min.", "Together these used 71 vCPU-hours.", "These runs were for 6 cuts of its faces together."]}}